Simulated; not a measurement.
{"formula": "Ba3Sc2O5Se", "space_group": "P4/mmm", "property": "Seebeck coefficient against doping and temperature", "of": {"carriers": "holes"}, "method": {"name": "Boltzmann equation at a constant relaxation time, on HSE06's bands with spin–orbit coupling, as our own script fitted them to its levels and r²SCAN's", "program": "The DFT code and BoltzTraP2 26.3.1", "known_error": "In our only tests with gaps over 1 eV in r²SCAN, on three oxides and TiCoSb, whose gaps reach 2.2 eV, it fell short of all 14 measured coefficients, typically by a third. Our checks add no k-points between the lines that a note describes, so a value can occasionally be off by several times what they show, above all where many bands cross near an edge, as in a supercell."}, "notes": ["Each mass is that of one parabolic band with as many holes and the same conductivity or Seebeck coefficient.", "While one sign of carrier conducts, the coefficient depends on how the relaxation time changes with energy, and not on its length. The second set of values has scattering in proportion to the density of states, which in doped crystals missed measurements by more, nearly always falling short, and sometimes had the wrong sign.", "Doping only moves the Fermi level in the static crystal's bands, which is crude at 10²¹ per cm³. Phonon drag and polarons are left out, and whether the crystal can be so doped or so heated isn't calculated.", "The remaining notes are on the crystal's structure and ground state.", "The gap in r²SCAN is typically 20 to 30% too narrow, by our tests."], "caution": "Some of these results are doubtful; see the notes after them.", "structure": {"cell": {"a": 4.169, "c": 11.54}, "sites": [["Ba", "1a", 0, 0, 0], ["Ba", "2g", 0, 0, 0.3431], ["Sc", "2h", 0.5, 0.5, 0.1713], ["O", "1c", 0.5, 0.5, 0], ["O", "4i", 0, 0.5, 0.195], ["Se", "1d", 0.5, 0.5, 0.5]], "relaxed_in": "r²SCAN", "starting_structure": "a calculated one, made by putting other elements into a structure from the Materials Project or the Crystallography Open Database and relaxing it with the learned potential PET-OMat"}, "values": {"net_doping_per_cm3": [1e+18, 1e+19, 1e+20, 1e+21], "seebeck_coefficient_microvolt_per_K": {"300 K": [526, 329, 140, 56], "600 K": [618, 421, 231, 108], "900 K": [689, 491, 298, 143]}, "seebeck_coefficient_with_scattering_by_density_of_states_microvolt_per_K": {"300 K": [500, 302, 110, 15], "600 K": [567, 369, 174, 47], "900 K": [621, 423, 229, 87]}, "seebeck_coefficient_by_axis_microvolt_per_K": {"a": {"300 K": [527, 329, 140, 56], "600 K": [618, 421, 231, 108], "900 K": [689, 491, 299, 143]}, "c": {"300 K": [null, null, null, null], "600 K": [null, null, null, null], "900 K": [null, null, null, null]}}, "conductivity_over_relaxation_time_1e18_per_ohm_m_s": {"300 K": [0.025, 0.25, 2.3, 16], "600 K": [0.021, 0.21, 2.0, 16], "900 K": [0.018, 0.18, 1.8, 16]}, "conductivity_over_relaxation_time_by_axis_1e18_per_ohm_m_s": {"a": {"300 K": [0.037, 0.37, 3.4, 24], "600 K": [0.031, 0.31, 3.0, 24], "900 K": [0.028, 0.28, 2.7, 24]}, "c": {"300 K": [null, null, null, null], "600 K": [null, null, null, null], "900 K": [null, null, null, null]}}, "fermi_level_below_the_valence_band_top_eV": {"300 K": [-0.1, -0.04, 0.04, 0.22], "600 K": [-0.26, -0.13, 0.0, 0.21], "900 K": [-0.43, -0.25, -0.07, 0.18]}, "conductivity_mass_in_electron_masses": {"300 K": [1.1, 1.1, 1.2, 1.8], "600 K": [1.4, 1.4, 1.4, 1.7], "900 K": [1.5, 1.5, 1.6, 1.8]}, "seebeck_mass_in_electron_masses": {"300 K": [1.3, 1.3, 1.2, 1.9], "600 K": [1.3, 1.3, 1.3, 2.0], "900 K": [1.5, 1.5, 1.6, 1.9]}, "highest_power_factor_over_relaxation_time_1e10_W_per_m_K2_s": {"300 K": 5.1, "600 K": 19, "900 K": 32}, "doping_at_that_power_factor_per_cm3": {"300 K": 1e+21, "600 K": 1e+21, "900 K": 1e+21}, "seebeck_coefficient_at_that_power_factor_microvolt_per_K": {"300 K": 56, "600 K": 108, "900 K": 143}, "with_a_coefficient_of_at_least_100_microvolt_per_K": {"highest_power_factor_over_relaxation_time_1e10_W_per_m_K2_s": {"300 K": 4.6}, "doping_at_that_power_factor_per_cm3": {"300 K": 7e+19}, "seebeck_coefficient_at_that_power_factor_microvolt_per_K": {"300 K": 166}}, "gap_of_these_bands_eV": 3.28}, "ground_state": {"method": "r²SCAN", "program": "dft", "energy_above_hull_meV_per_atom": 0, "magnetic_order": "none"}, "notes_on_the_results": {"notes": ["The bands are r²SCAN's, corrected by a fit to HSE06's own levels at 52 k-points. Near the edges the fit misses a point that is left out of it by about 7 meV, on average.", "The bands have a gap of 3.28 eV, against a gap of 2.73 eV in r²SCAN with spin–orbit coupling.", "Within 0.3 eV of their top, the valence bands have maxima at Γ (one valley) and at Γ (one valley, 0.28 eV lower).", "The sums count the calculated bands' states within 1.2 eV of the band edges, with BoltzTraP2's limit on the Fermi function's argument (fd._FD_XMAX) set to 60. For the second set, our script finds the mean squared velocity at each energy in bins of 0.005 meV, on up to eight randomly shifted k-meshes.", "BoltzTraP2 interpolated the bands from 578 k-points that symmetry leaves distinct, and misses further points near the edges by about 1 meV. The crystal's lattice planes lie up to 11.5 Å apart, so each k-point near a band edge was put on a line of 16 across the zone, at right angles to those planes. As a check, the sums were repeated with lines of half as many, and with a Fourier series that is smoother from one line to the next, each time with other random shifts. That changes the given tables of Seebeck coefficients and conductivities by 2% or less, with a coefficient's size taken as at least 86 μV/K and at most 500. The values along an axis are null wherever it conducts under 2% as well as the best, since the fit's errors of a few meV can exceed the bands' own dispersion along it.", "The values without an axis are for grains of all orientations side by side. It can conduct under 5% as well along c as it does at best, so the coefficient there is of little use.", "The highest power factor is sought among the dopings of 10¹⁷ to 10²¹ per cm³ that give the coefficient the carriers' own sign, and leave the Fermi level within 0.5 eV of the gap. At 300, 600 and 900 K it is still rising at one of those limits. At 300 K its coefficient is under 100 μV/K in size, so the carriers' own conduction of heat would leave a poor thermoelectric."]}, "run_times": {"this_property": ["r²SCAN+SOC single point with band energies, 5 runs (11 atoms, 50 k-points): from 14 s (bands at 30 k-points) to 22 s (bands at 88 k-points) on 16 vCPUs, summing to 78 s.", "r²SCAN+SOC single point with band energies (11 atoms, 50 k-points, bands at 6 k-points): 28 s on 4 vCPUs (Intel Xeon).", "Gaussian-process model of a hybrid's correction to the bands, 3 runs: 1 to 2 s each on 4 vCPUs (AMD EPYC), summing to 4 s.", "HSE06+SOC single point with band energies, 2 runs (11 atoms, 16 k-points, light settings): 2.5 min (bands at 26 k-points) and 2.6 min (bands at 20 k-points) on 16 vCPUs (Intel Xeon).", "r²SCAN+SOC single point with band energies, 4 runs (11 atoms, 50 k-points, bands at 106 k-points): 55 to 61 s each on 16 vCPUs (Intel Xeon), summing to 3.9 min.", "BoltzTraP2, band interpolation and Boltzmann transport, 3 runs (11 atoms, 9 bands): from 20 s to 28 s (both of those: 578 irreducible k-points) on 4 vCPUs (AMD EPYC), summing to 74 s.", "BoltzTraP2, band interpolation and search for valleys (11 atoms, 9 bands, 160 irreducible k-points): 3 s on 4 vCPUs (AMD EPYC).", "Together these used 2.9 vCPU-hours."]}}